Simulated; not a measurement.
{"formula": "Hf2ZnC", "space_group": "R3m", "property": "relaxed structure and formation energy", "method": {"name": "r²SCAN", "program": "dft", "known_error": "On alloys and other crystals with few anions or none in our tests, it missed measured formation enthalpies by 0.05 eV per atom and volumes by 1.5% on average. Its competing phases and elements may have used any of our builds. Put on one zero, their energies agreed within 0.13 meV per atom in nine of ten, but about one magnetic run in fifty ended in another state."}, "notes": ["A learned potential took the relaxation's first steps, and DFT finished it. No distortion of lower symmetry was looked for, except any that an order of spins or orbitals brings, so the crystal may be unstable against one.", "The values with spin–orbit coupling rest on a further run, with no atom moved. All the others leave it out.", "The hull is built from a list of measured and predicted phases of these elements, in the same method. Most of those were relaxed by a learned potential and then loosely by DFT, which in a few left the potential's cell as it was.", "In our tests the cohesive energies of 22 transition metals missed by 0.4 eV per atom on average, and a compound carries its elements' errors in proportion.", "The states at the Fermi level are averaged over about 0.1 eV.", "A label such as Hf1 counts that element's sites, in the structure's order."], "values": {"formation_energy_eV_per_atom": -0.576, "energy_above_hull_meV_per_atom": 131, "cohesive_energy_eV_per_atom": 6.03, "band_gap_eV": 0.0, "states_at_fermi_level_per_eV_per_atom": 0.68, "unenhanced_sommerfeld_coefficient_mJ_per_K2_per_mol_of_atoms": 1.59, "density_g_per_cm3": 11.03, "volume_Å3_per_atom": 16.35, "magnetic_order": "none", "formation_energy_with_spin_orbit_eV_per_atom": -0.578, "band_gap_with_spin_orbit_eV": 0.0, "states_at_fermi_level_with_spin_orbit_per_eV_per_atom": 0.66, "dimensions_of_bonding": 3, "is_polar": true, "nearest_neighbours_Å": {"Hf–C": 2.24, "Hf–Zn": 2.97}, "neighbours": {"Hf1": "3 C at 2.24 Å, 3 Zn at 2.99 Å and 9 Hf (3 at 3.14 and 6 at 3.25 Å)", "Hf2": "3 C at 2.28 Å, 3 Zn at 2.97 Å and 9 Hf (3 at 3.14 and 6 at 3.25 Å)", "Zn": "6 Hf (3 at 2.97 and 3 at 2.99 Å) and 6 Zn at 3.25 Å", "C": "6 Hf (3 at 2.24 and 3 at 2.28 Å) [CHf₆ octahedron]"}, "lowest_mixture_of_other_formulas": [{"formula": "Hf3Zn3C", "space_group": "Fd-3m", "share_of_atoms": 0.486, "formation_energy_eV_per_atom": -0.543, "structure_is_from": "the Materials Project"}, {"formula": "Hf6C5", "space_group": "C2/m", "share_of_atoms": 0.306, "formation_energy_eV_per_atom": -1.04, "structure_is_from": "Alexandria"}, {"formula": "Hf3ZnC", "space_group": "Cmcm", "share_of_atoms": 0.208, "formation_energy_eV_per_atom": -0.602, "structure_is_from": "Alexandria"}], "energy_above_that_mixture_meV_per_atom": 131}, "structure": {"cell": {"a": 3.251, "c": 21.447}, "sites": [["Hf", "3a", 0, 0, 0], ["Hf", "3a", 0, 0, 0.2162], ["Zn", "3a", 0, 0, 0.442], ["C", "3a", 0, 0, 0.6099]], "relaxed_in": "r²SCAN", "before_relaxation": {"source": "a guess, made by putting other elements into a known structure and scaling its cell", "space_group": "R3m", "cell": {"a": 3.268, "c": 21.464}, "sites": [["Hf", "3a", 0, 0, 0], ["Hf", "3a", 0, 0, 0.2148], ["Zn", "3a", 0, 0, 0.4407], ["C", "3a", 0, 0, 0.6095]]}}, "notes_on_the_results": {"notes": ["Through its 3 C, each Hf shares edges with 3 Hf, and corners with 9 Hf (Hf–C–Hf 91 to 178°). That count leaves out Zn.", "The formation energy is relative to hcp Hf, hcp Zn and graphite.", "Another structure of this formula, one from Alexandria in space group Cmcm, lies 115 meV per atom below the crystal. That structure has a formation energy of −0.691 eV per atom and 15.6 Å³ per atom, and is listed with 8 atoms in its primitive cell. On its own mesh of k-points, that structure's gap is zero in r²SCAN.", "No lower state came from starting with parallel or opposed spins. The first, coarse run had moments, which died in the relaxation."]}, "run_times": {"relaxation_and_ground_state": ["The learned potential PET-MAD, first guess at the structure, which DFT may not use (4 atoms): 11 s on 4 vCPUs (AMD EPYC).", "r²SCAN single point, 7 runs: from 4 s (4 atoms, 578 k-points, light settings) to 23 s (4 atoms, 578 k-points, spin-polarised, light settings) on 4 vCPUs, summing to 88 s.", "r²SCAN single point, 2 runs (8 atoms, 392 k-points, spin-polarised, light settings): 14 to 27 s each on 16 vCPUs.", "r²SCAN relaxation, 2 runs (4 atoms, 722 k-points, spin-polarised, 7 steps): 28 to 54 s each on 4 vCPUs.", "r²SCAN relaxation (4 atoms, 3,200 k-points, 5 steps): 9 s on 16 vCPUs (AMD EPYC).", "r²SCAN single point with band energies (4 atoms, 722 k-points, bands at 319 k-points): 10 s on 4 vCPUs (AMD EPYC).", "r²SCAN single point with density of states (4 atoms, 2,700 k-points): 32 s on 4 vCPUs (Intel Xeon).", "r²SCAN+SOC single point with density of states (4 atoms, 2,700 k-points): 37 s on 16 vCPUs (Intel Xeon).", "Together these used 38 vCPU-minutes."]}}